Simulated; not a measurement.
{"formula": "Ba2MgUO6", "space_group": "Fm-3m", "property": "band gap", "method": {"name": "HSE06, without phonons or spin–orbit coupling, but for the values that name the coupling", "program": "dft", "known_error": "In our three tests on gaps that end in an empty f level, HSE06 without spin–orbit coupling lay 0 to 1.1 eV above the measured optical gap."}, "notes": ["HSE06's band edges were sought on its k-mesh, at points where the ground state's bands lie at or near their edges, and where its own levels pointed to a narrower gap. So a place that symmetry doesn't fix is usually taken from those bands, and is only rough.", "The change that spin–orbit coupling makes to the gap is from HSE06 made self-consistent with it.", "Coordinates of k are in the reciprocal axes of the conventional cell."], "structure": {"cell": {"a": 8.391}, "sites": [["Ba", "8c", 0.25, 0.25, 0.25], ["Mg", "4a", 0, 0, 0], ["U", "4b", 0.5, 0.5, 0.5], ["O", "24e", 0.2518, 0, 0]], "relaxed_in": "r²SCAN", "starting_structure": "a calculated one from the Materials Project"}, "values": {"band_gap_eV": 3.94, "gap_type": "indirect, but nearly direct", "valence_top_at": "near k = (0.65, 0.65, 0)", "conduction_bottom_at": "L", "least_direct_gap_eV": 3.95, "least_direct_gap_at": "near k = (0.65, 0.65, 0)", "band_gap_with_spin_orbit_eV": 3.63, "least_direct_gap_with_spin_orbit_eV": 3.64}, "ground_state": {"method": "r²SCAN", "program": "dft", "energy_above_hull_meV_per_atom": 0, "band_gap_eV": 2.31, "band_gap_with_spin_orbit_eV": 2.01, "magnetic_order": "none"}, "run_times": {"this_property": ["HSE06 single point with band energies, 2 runs (10 atoms): 19 s (3×3×3 k-mesh, bands at 3 k-points) and 25 s (4×4×4 k-mesh, bands at 2 k-points) on 16 vCPUs (AMD EPYC).", "HSE06+SOC single point with band energies (10 atoms, 3×3×3 k-mesh, bands at 3 k-points): 64 s on 16 vCPUs (AMD EPYC).", "Together these used 29 vCPU-minutes."]}}